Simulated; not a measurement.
{"formula": "NaTl2InCl6", "space_group": "P2_1/c", "property": "spin–orbit splittings at the band edges", "method": {"name": "r²SCAN with spin–orbit coupling", "program": "dft", "known_error": "In our tests on 11 semiconductors with no atom heavier than tellurium, r²SCAN's split-off energies were typically 5% under the measured ones (in Carrier and Wei, arXiv:cond-mat/0403409), while its gaps are usually too narrow, and its spin splittings have had only one test against measurement (Sakano et al., arXiv:1205.3005)."}, "notes": ["The bands, and so the gap, were made self-consistent with spin–orbit coupling, with no atom moved.", "The crystal has an inversion, which with time reversal keeps every level twofold, so no band's spins are split.", "Coordinates of k are in the reciprocal axes of the conventional cell.", "The remaining notes are on the crystal's structure and ground state.", "Without spin–orbit coupling, the gap in r²SCAN+rVV10 of a halide of Tl or Pb is typically about 10% too narrow."], "values": {"r²SCAN_gap_without_the_coupling_eV": 3.59, "r²SCAN_gap_with_the_coupling_eV": 3.58, "valence_top_at": "near k = (0, 0.38, 0)", "conduction_bottom_at": "Γ", "valence_spin_splitting_meV": 0, "valence_spin_splitting_coefficient_α_eV_Å": 0, "conduction_spin_splitting_meV": 0, "conduction_spin_splitting_coefficient_α_eV_Å": 0}, "structure": {"cell": {"a": 7.095, "b": 7.329, "c": 12.453, "beta": 124.29}, "sites": [["Na", "2a", 0, 0, 0], ["Tl", "4e", 0.2335, 0.0609, 0.75], ["In", "2d", 0.5, 0, 0.5], ["Cl", "4e", 0.1743, 0.1908, 0.4651], ["Cl", "4e", 0.2788, 0.7126, 0.4678], ["Cl", "4e", 0.3301, 0.0058, 0.2595]], "relaxed_in": "r²SCAN+rVV10", "starting_structure": "a calculated one from the Open Quantum Materials Database"}, "ground_state": {"method": "r²SCAN+rVV10", "program": "dft", "energy_above_hull_meV_per_atom": 0, "magnetic_order": "none"}, "notes_on_the_results": {"notes": ["Without the coupling, neither edge is a threefold level that lies clear of the other bands, so no split-off energy is given."]}, "run_times": {"this_property": ["r²SCAN single point (20 atoms, 24 k-points): 18 s on 4 vCPUs (Intel Xeon).", "r²SCAN single point (20 atoms, 72 k-points): 15 s on 16 vCPUs (Intel Xeon).", "r²SCAN single point with band energies, 2 runs (20 atoms, 24 k-points): 9 s (bands at 14 k-points) and 21 s (bands at 53 k-points) on 16 vCPUs (Intel Xeon).", "r²SCAN single point with band energies (20 atoms, 24 k-points, bands at 9 k-points): 29 s on 4 vCPUs (Intel Xeon).", "r²SCAN+SOC single point with band energies (20 atoms, 24 k-points, with a search for the band edges over many further k-points): 31 s on 16 vCPUs (Intel Xeon).", "Together these used 23 vCPU-minutes."]}}